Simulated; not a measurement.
{"formula": "LaScPd", "space_group": "P4/nmm", "property": "orbital make-up of the electronic states", "method": {"name": "r²SCAN, with Löwdin's projections of the states", "program": "our DFT code", "known_error": "In our tests on 61 crystals, our DFT code and VASP agreed within 0.05 eV on a centre and 1 point on a share nine times in ten, but another choice of orbitals often changes a share by 10 to 60% of itself, and typically moves a centre by 0.1 eV, or by 0.3 for an early metal's d and 0.7 for a metal's p."}, "notes": ["Our DFT code projects the states on free atoms' orbitals, made orthogonal by Löwdin's method, and our own script averages over energy, so counts and shares are approximate.", "A shell's centre is the mean energy of the middle 80% of its filled states, over all its element's atoms, and its marks are the means around their 10% and 90% points. Its count includes its share of the bonds, so a formally empty shell has one too.", "Energies are from the Fermi level, and states are counted down to −12 eV, or −17 for La 5d and Sc 3d. A shell may have gaps between its marks, so its centre is a mean and needn't be a level. Weight in a distant band can pull a mark far out, and the centre too.", "Densities of states are of both spins, and are converged to about 5%, except beside narrow peaks and in dips. Those at the Fermi level are averaged over about 0.1 eV, so beside a steep edge they take in its tail.", "The rest of the states lies in shells that aren't named, such as most elements' outer s, or in no orbital, as between the atoms. Most metals' empty p shells aren't projected on, so their neighbours' counts and shares take in part of that weight.", "The d shells of La and Sc are wide enough to take in part of the neighbours' states, so their weight in the filled states and at the Fermi level can be too high.", "The f shell of La is empty in the free atom, so its count is mixed in from other states, and its weight in the filled states and at the Fermi level depends much on the projection."], "structure": {"origin_choice": 2, "cell": {"a": 4.717, "c": 6.801}, "sites": [["La", "2c", 0.25, 0.25, 0.383], ["Sc", "2a", 0.75, 0.25, 0], ["Pd", "2c", 0.25, 0.25, 0.7969]], "relaxed_in": "r²SCAN", "starting_structure": "a calculated one from the Alexandria database"}, "values": {"filled_shells": {"La 5d": {"electrons_per_atom": 2.4, "centre_eV": -1.28, "lower_mark_eV": -3.7, "upper_mark_eV": -0.1}, "La 4f": {"electrons_per_atom": 0.1, "centre_eV": -1.81, "lower_mark_eV": -3.8, "upper_mark_eV": -0.1}, "Sc 3d": {"electrons_per_atom": 1.7, "centre_eV": -1.64, "lower_mark_eV": -3.8, "upper_mark_eV": -0.2}, "Pd 4d": {"electrons_per_atom": 9.2, "centre_eV": -3.62, "lower_mark_eV": -3.9, "upper_mark_eV": -3.2}}, "states_at_the_fermi_level_per_eV_per_atom": 1.09, "mean_states_per_eV_per_atom_in_ranges_from_the_fermi_level": {"−1.5 to 0 eV": 0.82, "−0.3 to 0 eV": 1.34, "0 to 0.3 eV": 1.02, "0 to 1.5 eV": 1.07}, "shares_at_the_fermi_level_percent": {"La 5d": 43, "Sc 3d": 29, "Pd 4d": 4, "La 4f": 3, "the rest": 21}, "states_at_the_fermi_level_per_eV_per_atom_of_its_element": {"La 5d": 1.42, "La 4f": 0.092, "Sc 3d": 0.95, "Pd 4d": 0.13}}, "ground_state": {"method": "r²SCAN", "program": "our DFT code", "energy_above_hull_meV_per_atom": 6, "magnetic_order": "none"}, "notes_on_the_results": {"notes": ["Within 1.5 eV of the Fermi level the density of states, per eV and atom and averaged over about 0.1 eV, is highest (2.08) at the upper end of that range. Within 1.5 eV of the Fermi level it is lowest (0.28) at −0.70 eV."]}, "run_times": {"this_property": ["Our DFT code, r²SCAN single point with density of states (6 atoms, 320 k-points, 1,960-point k-mesh for the density of states): 42 s on 4 vCPUs (AMD EPYC)."]}}